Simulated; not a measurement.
{"formula": "C12H10CuN2O6", "space_group": "Cc", "property": "orbital make-up of the electronic states", "method": {"name": "r²SCAN+rVV10, with Löwdin's projections of the states", "program": "our DFT code", "known_error": "In our tests on 61 crystals, our DFT code and VASP agreed within 0.05 eV on a centre and 1 point on a share nine times in ten, but another choice of orbitals often changes a share by 10 to 60% of itself, and typically moves a centre by 0.1 eV, or by 0.3 for an early metal's d and 0.7 for a metal's p."}, "notes": ["Our DFT code projects the states on free atoms' orbitals, made orthogonal by Löwdin's method, and our own script averages over energy, so counts and shares are approximate.", "A shell's centre is the mean energy of the middle 80% of its filled states, over all its element's atoms, and its marks are the means around their 10% and 90% points. Its count includes its share of the bonds, so a formally empty shell has one too.", "Energies are from the valence-band top, and states are counted down to −12 eV. A shell may have gaps between its marks, so its centre is a mean and needn't be a level. Weight in a distant band can pull a mark far out, and the centre too.", "The shares of the highest filled and the lowest empty state are means over any states that are degenerate with them. Those within 0.3 eV can differ, since a flatter band nearby can outweigh that state.", "The rest of the states lies in shells that aren't named, such as most elements' outer s, or in no orbital, as between the atoms. Most metals' empty p shells aren't projected on, so their neighbours' counts and shares take in part of that weight.", "The remaining notes are on the crystal's structure and ground state.", "r²SCAN binds monovalent Cu in oxides too weakly against divalent Cu and the metal, by about 0.1 eV for each Cu atom in our test against measurement. So it makes Cu₂O unstable against CuO and Cu, though the real one is stable.", "Without a U, the gap in r²SCAN+rVV10 of a compound with moments on an open d shell can be several times too narrow.", "r²SCAN+rVV10 can choose the wrong magnetic order, or give one to a crystal that really has none."], "caution": "Some of these results are doubtful; see the notes after them.", "values": {"filled_shells": {"N 2p": {"electrons_per_atom": 3.6, "centre_eV": -5.08, "lower_mark_eV": -9.3, "upper_mark_eV": -1.7}, "H 1s": {"electrons_per_atom": 0.6, "centre_eV": -6.47, "lower_mark_eV": -10.3, "upper_mark_eV": -3.3}, "Cu 3d": {"electrons_per_atom": 9.3, "centre_eV": -2.58, "lower_mark_eV": -5.0, "upper_mark_eV": -1.1}, "C 2p": {"electrons_per_atom": 2.5, "centre_eV": -5.52, "lower_mark_eV": -9.9, "upper_mark_eV": -1.4}, "O 2p": {"electrons_per_atom": 4.6, "centre_eV": -4.72, "lower_mark_eV": -8.8, "upper_mark_eV": -1.8}}, "shares_within_0.3_eV_of_the_valence_band_top_percent": {"C 2p": 69, "O 2p": 18, "N 2p": 9, "H 1s": 2, "Cu 3d": 1, "the rest": 1}, "shares_within_0.3_eV_of_the_conduction_band_bottom_percent": {"Cu 3d": 61, "O 2p": 15, "N 2p": 13, "C 2p": 2, "the rest": 9}, "shares_of_the_highest_filled_state_percent": {"C 2p": 72, "O 2p": 16, "N 2p": 9, "H 1s": 1, "Cu 3d": 1, "the rest": 1}, "shares_of_the_lowest_empty_state_percent": {"Cu 3d": 62, "O 2p": 14, "N 2p": 13, "C 2p": 2, "H 1s": 1, "the rest": 9}}, "structure": {"cell": {"a": 11.277, "b": 8.283, "c": 12.259, "beta": 94.66}, "sites": [["N", "4a", 0, 0.0162, 0], ["N", "4a", 0.0096, 0.0227, 0.3213], ["H", "4a", 0.0412, 0.318, 0.0558], ["H", "4a", 0.1274, 0.4147, 0.5437], ["H", "4a", 0.1358, 0.2092, 0.7311], ["H", "4a", 0.2088, 0.1743, 0.2424], ["H", "4a", 0.1924, 0.1522, 0.4954], ["H", "4a", 0.2198, 0.4844, 0.7182], ["H", "4a", 0.2397, 0.1197, 0.1237], ["H", "4a", 0.3372, 0.134, 0.4476], ["H", "4a", 0.3048, 0.2991, 0.5314], ["H", "4a", 0.3549, 0.1078, 0.9115], ["Cu", "4a", 0.0147, 0.0283, 0.1616], ["C", "4a", 0.0336, 0.0807, 0.9053], ["C", "4a", 0.0814, 0.3509, 0.9818], ["C", "4a", 0.0827, 0.2417, 0.895], ["C", "4a", 0.1304, 0.4964, 0.4752], ["C", "4a", 0.1309, 0.2927, 0.7988], ["C", "4a", 0.181, 0.4497, 0.3801], ["C", "4a", 0.1787, 0.4454, 0.7907], ["C", "4a", 0.2685, 0.2177, 0.4675], ["C", "4a", 0.3938, 0.2808, 0.0571], ["C", "4a", 0.4151, 0.2152, 0.789], ["C", "4a", 0.4507, 0.3698, 0.973], ["C", "4a", 0.4574, 0.3449, 0.8626], ["O", "4a", 0.1795, 0.1132, 0.178], ["O", "4a", 0.2359, 0.3053, 0.3689], ["O", "4a", 0.341, 0.1497, 0.0337], ["O", "4a", 0.3645, 0.0897, 0.8305], ["O", "4a", 0.3992, 0.3466, 0.151], ["O", "4a", 0.4266, 0.227, 0.6902]], "relaxed_in": "r²SCAN+rVV10", "starting_structure": "a measured one from the Crystallography Open Database"}, "ground_state": {"method": "r²SCAN+rVV10", "program": "our DFT code", "energy_above_hull_meV_per_atom": 211, "magnetic_order": "antiferromagnetic"}, "notes_on_the_results": {"notes": ["What a shell has below the lowest energy that is counted, as in the 2s bands of N, O and F, is left out, so its count can be short. That limit may run through a band here, so the marks and centres of H 1s may depend on it.", "The remaining notes are on the crystal's structure and ground state.", "Its volume ends 5% smaller than in the measured structure from which it began. The calculation leaves out thermal and zero-point expansion."]}, "run_times": {"this_property": ["Our DFT code, r²SCAN+rVV10 single point with density of states (62 atoms, 48 k-points, 405-point k-mesh for the density of states, spin-polarised): 15 min on 16 vCPUs (AMD EPYC)."]}}